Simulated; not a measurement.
{"formula": "CdO", "space_group": "Fm-3m", "property": "relaxed structure and ground state", "method": {"name": "r²SCAN+D4", "program": "dft", "in_general": "The crystal is relaxed with density functional theory in a plane-wave PAW code, using r²SCAN+D4, with spin. That is r²SCAN, a meta-GGA functional, with the D4 correction for dispersion forces. DFT starts from a learned potential's guess (PET-MAD or PET-OMat) where that lies near the starting structure, and from the starting structure too where the guess goes far. A few collinear magnetic orders are tried wherever a moment survives, and the relaxation keeps the starting symmetry unless such an order lowers it. All this is at 0 K, for perfectly ordered crystals, without zero-point energy, spin–orbit coupling or a Hubbard U. D4 adds an attraction between pairs of atoms, whose strength goes by their elements, their numbers of neighbours and their estimated charges, and a term for triples. For many elements the pairs' strength can change abruptly with the number of neighbours, which put steps of up to 40 meV per atom in the energies of their measured crystals as we scaled the cells. Such steps turned up with Be, Na, Mg, K, Ca, Cr, Mn, Fe, Co, Ni, Rb, Sr, Tc, Ru, Pd, In, Sn, Cs, Ba, Eu, Re, Os, Tl and Pb, though seldom with some of them. Smaller ones, of up to about 7 meV per atom, also turned up with some of the other elements, most often Mo and W."}, "structure": {"cell": {"a": 4.692}, "sites": [["Cd", "4a", 0, 0, 0], ["O", "4b", 0.5, 0.5, 0.5]], "relaxed_in": "r²SCAN+D4", "starting_structure": "a measured one from the Crystallography Open Database", "before_relaxation": {"space_group": "Fm-3m", "cell": {"a": 4.696}, "sites": [["Cd", "4a", 0, 0, 0], ["O", "4b", 0.5, 0.5, 0.5]]}}, "values": {"volume_Å3_per_atom": 12.91, "density_g_per_cm3": 8.26, "formation_energy_eV_per_atom": -1.304, "band_gap_eV": 0.11, "least_direct_gap_eV": 1.51, "magnetic_order": "none"}, "measured": ["Measured at an unlisted temperature: a = 4.696 Å (Zhang, Physics and Chemistry of Minerals, 1999; COD 9006671). The relaxed volume is 0.3% smaller."], "notes_on_the_results": {"notes": ["Relaxed CdO: space group Fm-3m, 2 atoms in the primitive cell, 12.91 Å³ per atom, 8.26 g/cm³", "Neighbours: Cd has 6 O at 2.35 Å [CdO₆ octahedron]. O has 6 Cd at 2.35 Å. The shortest Cd–Cd distance is 3.32 Å.", "Formation energy: −1.304 eV per atom, from hcp Cd (space group P6_3/mmc) and O₂ molecules.", "Magnetism: no moments survive from a start with parallel spins.", "Band gap (r²SCAN+D4): 0.11 eV, indirect, from L to Γ. The least direct gap is 1.51 eV, at Γ."]}, "run_times": {"this_calculation": ["r²SCAN+D4 single point, 5 runs (2 atoms): from 1 s (432 k-points, light settings) to 6 s (3,456 k-points) on 4 vCPUs (Intel Xeon), summing to 16 s.", "r²SCAN+D4 relaxation (2 atoms, 9×9×9 k-mesh, 4 steps): 6 s on 4 vCPUs (Intel Xeon).", "r²SCAN+D4 single point with band energies, 2 runs (2 atoms, 10×10×10 k-mesh): 4 s (bands at 5 k-points) and 6 s (bands at 146 k-points) on 4 vCPUs (Intel Xeon).", "Together these used 2.1 vCPU-minutes."]}}